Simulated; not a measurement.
{"formula": "LaMn6Sn4Ge2", "space_group": "P6/mmm", "property": "electric field gradients and quadrupole couplings", "method": {"name": "r²SCAN", "program": "dft", "known_error": "In our tests on 74 crystals, none a known magnet or with a U, 83 quadrupole couplings lay typically 10% from the measured ones, but small ones can be far off, and in four salts with nearly degenerate d orbitals Fe's Mössbauer splittings were mostly 1.6 to 3 times too large."}, "notes": ["The gradients are for atoms at rest. Vzz is the tensor's principal value of largest size. A coupling is the size of eQVzz/h, for the isotope's tabulated quadrupole moment Q (Stone, IAEA, INDC(NDS)-0833, 2021). A site's number counts its element's sites in the structure's order.", "Spin–orbit coupling is left out, which can move the gradients at and beside Sn. In our tests it moved some heavy elements' by next to nothing, and Bi's in Bi₂Se₃ by over half.", "The gradients are those of the magnetic state, whose order, uneven filling of the orbitals or slight distortion can give a site a gradient or an asymmetry that the structure's symmetry forbids. Where it makes a site's atoms differ, the largest is given. An NQR line leaves out the hyperfine field of that order, which would split it.", "The remaining notes are on the crystal's structure and ground state.", "r²SCAN puts grey tin, the reference for Sn, about 0.1 eV per atom too far below white tin, the metal (against the real difference in Mehl et al., arXiv:2010.07168). So a metal's formation energy can be about 0.1 eV too high for each Sn atom, as our fit to measured intermetallics also finds, with a wide scatter. That changes its energy above the hull only where elemental Sn is a competing phase.", "r²SCAN can give a metal moments that are too large, or that the real one lacks, and can choose the wrong order.", "r²SCAN's large moments on Mn made several metals' volumes over 5% too large in our tests."], "caution": "Some of these results are doubtful; see the notes after them.", "structure": {"cell": {"a": 5.724, "c": 8.89}, "sites": [["La", "1a", 0, 0, 0], ["Mn", "6i", 0.5, 0, 0.2305], ["Sn", "2d", "1/3", "2/3", 0.5], ["Sn", "2e", 0, 0, 0.3418], ["Ge", "2c", "1/3", "2/3", 0]], "relaxed_in": "r²SCAN", "starting_structure": "a guess, made by putting other elements into another crystal's structure, and relaxing or resizing it with learned potentials"}, "values": {"sites": {"La": {"Vzz_1e21_V_per_m2": 2.14, "asymmetry": 0.0, "isotope": "139La", "quadrupole_coupling_size_MHz": 10.7, "highest_NQR_line_MHz": 2.28}, "Mn": {"Vzz_1e21_V_per_m2": -2.59, "asymmetry": 0.12, "Vzz_axis": "at right angles to c", "isotope": "55Mn", "quadrupole_coupling_size_MHz": 20.7, "highest_NQR_line_MHz": 6.18}, "Sn1": {"Vzz_1e21_V_per_m2": -16.9, "asymmetry": 0.0}, "Sn2": {"Vzz_1e21_V_per_m2": -9.24, "asymmetry": 0.0}, "Ge": {"Vzz_1e21_V_per_m2": -4.74, "asymmetry": 0.0, "isotope": "73Ge", "quadrupole_coupling_size_MHz": 22.5, "highest_NQR_line_MHz": 3.74}}}, "ground_state": {"method": "r²SCAN", "program": "dft", "energy_above_hull_meV_per_atom": 53, "magnetic_order": "ferromagnetic"}, "notes_on_the_results": {"notes": ["Among the atoms of Mn, Vzz lies along 3 different directions.", "By Löwdin's projections, Mn's d orbitals hold 5.61 electrons, and dxy + dx²−y² − (dxz + dyz)/2 − dz² is −0.07, with z along the axis of Vzz. These counts move charge from anions to cations, so they compare only between sites with like neighbours, and to about 0.03 electron. A positive imbalance makes Vzz more positive, but uneven p orbitals, which aren't counted, often outweigh it.", "At La, Sn1, Sn2 and Ge, a coarser mesh of k-points may change the gradient by up to a quarter, or by 0.04 × 10²¹ V/m² where it is small."]}, "run_times": {"this_property": ["r²SCAN single point with electric field gradients, 2 runs (13 atoms, spin-polarised): 37 s (486 k-points) and 52 s (847 k-points) on 16 vCPUs (Intel Xeon).", "r²SCAN single point (13 atoms, 486 k-points, spin-polarised): 28 s on 16 vCPUs (AMD EPYC).", "Together these used 31 vCPU-minutes."]}}